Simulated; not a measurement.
{"formula": "RbLu2CuSeS3", "space_group": "Cmcm", "property": "orbital make-up of the electronic states", "method": {"name": "r²SCAN, with Löwdin's projections of the states", "program": "our DFT code", "known_error": "In our tests on 61 crystals, our DFT code and VASP agreed within 0.05 eV on a centre and 1 point on a share nine times in ten, but another choice of orbitals often changes a share by 10 to 60% of itself, and typically moves a centre by 0.1 eV, or by 0.3 for an early metal's d and 0.7 for a metal's p."}, "notes": ["Our DFT code projects the states on free atoms' orbitals, made orthogonal by Löwdin's method, and our own script averages over energy, so counts and shares are approximate.", "A shell's centre is the mean energy of the middle 80% of its filled states, over all its element's atoms, and its marks are the means around their 10% and 90% points. Its count includes its share of the bonds, so a formally empty shell has one too.", "Energies are from the valence-band top, and states are counted down to −12 eV, or −17 for Rb 4p, Lu 5d, Se 4p and S 3p. A shell may have gaps between its marks, so its centre is a mean and needn't be a level. Weight in a distant band can pull a mark far out, and the centre too.", "The shares of the highest filled and the lowest empty state are means over any states that are degenerate with them. Those within 0.3 eV can differ, since a flatter band nearby can outweigh that state.", "The rest of the states lies in shells that aren't named, such as most elements' outer s, or in no orbital, as between the atoms. Most metals' empty p shells aren't projected on, so their neighbours' counts and shares take in part of that weight.", "The d shell of Lu is wide enough to take in part of the neighbours' states, so its weight in the filled states can be too high.", "r²SCAN puts Lu's filled 4f levels too high, so their centre is too shallow.", "These states are calculated without spin–orbit coupling, which would split Lu 4f, Rb 4p and Se 4p.", "The remaining notes are on the crystal's structure and ground state.", "r²SCAN puts Cu's and Ag's filled d levels too high, so such a compound's gap is typically 0.6 to 1.1 eV too narrow, and can close."], "values": {"filled_shells": {"Rb 4p": {"electrons_per_atom": 6.0, "centre_eV": -10.93, "lower_mark_eV": -11.2, "upper_mark_eV": -10.8}, "Lu 5d": {"electrons_per_atom": 1.9, "centre_eV": null, "lower_mark_eV": null, "upper_mark_eV": -1.7}, "Lu 4f": {"electrons_per_atom": 14.0, "centre_eV": -5.2, "lower_mark_eV": -5.3, "upper_mark_eV": -5.1}, "Cu 3d": {"electrons_per_atom": 9.7, "centre_eV": -2.01, "lower_mark_eV": -3.6, "upper_mark_eV": -0.8}, "Se 4p": {"electrons_per_atom": 4.9, "centre_eV": -2.98, "lower_mark_eV": -4.8, "upper_mark_eV": -0.6}, "S 3p": {"electrons_per_atom": 4.9, "centre_eV": -3.35, "lower_mark_eV": -5.0, "upper_mark_eV": -1.6}}, "shares_within_0.3_eV_of_the_valence_band_top_percent": {"Cu 3d": 42, "Se 4p": 39, "S 3p": 10, "Lu 5d": 6, "the rest": 3}, "shares_within_0.3_eV_of_the_conduction_band_bottom_percent": {"Lu 5d": 76, "S 3p": 9, "Cu 3d": 1, "Se 4p": 1, "the rest": 13}, "shares_of_the_highest_filled_state_percent": {"Se 4p": 43, "Cu 3d": 38, "S 3p": 14, "Lu 5d": 3, "the rest": 2}, "shares_of_the_lowest_empty_state_percent": {"Lu 5d": 73, "S 3p": 8, "Cu 3d": 3, "Se 4p": 2, "the rest": 14}}, "structure": {"cell": {"a": 3.948, "b": 13.608, "c": 13.747}, "sites": [["Rb", "4c", 0, 0.1176, 0.25], ["Lu", "8f", 0, 0.3663, 0.0586], ["Cu", "4c", 0, 0.8306, 0.25], ["Se", "4c", 0, 0.4318, 0.25], ["S", "4a", 0, 0, 0], ["S", "8f", 0, 0.2567, 0.6052]], "relaxed_in": "r²SCAN", "starting_structure": "a calculated one from the Open Quantum Materials Database"}, "ground_state": {"method": "r²SCAN", "program": "our DFT code", "energy_above_hull_meV_per_atom": 9, "magnetic_order": "none"}, "notes_on_the_results": {"notes": ["Part of Lu 5d lies far down, among the s bands, which pull its lower mark down to −13.1 eV, and can pull its centre too, which comes out at −4.73 eV, so neither is given as a value.", "The highest energy at which Rb 4p holds most of the states is −10.76 eV, and the next band begins 5.05 eV above that."]}, "run_times": {"this_property": ["Our DFT code, r²SCAN single point with density of states (16 atoms, 147 k-points, 900-point k-mesh for the density of states): 87 s on 16 vCPUs (Intel Xeon)."]}}